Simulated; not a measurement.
{"formula": "SrNiCo2F8", "space_group": "P2/m", "property": "band gap", "method": {"name": "HSE06, without phonons or spin–orbit coupling", "program": "dft", "known_error": "In our tests on 44 magnetic insulators of 3d metals, HSE06 missed the measured gap, mostly an edge of absorption, by 0.7 eV on average, and was usually too wide."}, "notes": ["Whether the gap is direct is judged in the zone of the magnetic cell, which is twice as large as the crystal's primitive cell and folds its bands.", "Excitations within a partly filled d shell can absorb light far below this gap.", "The remaining notes are on the crystal's structure and ground state.", "r²SCAN+U can choose the wrong magnetic order, or give one to a crystal that really has none."], "structure": {"cell": {"a": 4.815, "b": 6.652, "c": 4.904, "beta": 91.54}, "sites": [["Sr", "1a", 0, 0, 0], ["Ni", "1b", 0, 0.5, 0], ["Co", "2l", 0.5, 0.265, 0.5], ["F", "2m", 0.3735, 0, 0.7046], ["F", "2n", 0.3181, 0.5, 0.7177], ["F", "4o", 0.1829, 0.2856, 0.229]], "relaxed_in": "r²SCAN+U (U = 2.4 eV on Ni and 2.3 eV on Co)", "starting_structure": "a calculated one from the Alexandria database"}, "values": {"band_gap_eV": 5.16, "gap_type": "direct", "least_direct_gap_eV": 5.16, "sizes_of_the_largest_moments_within_atomic_spheres_μB": {"Co": 2.64, "Ni": 1.76}}, "ground_state": {"method": "r²SCAN+U", "program": "dft", "energy_above_hull_meV_per_atom": 75, "band_gap_eV": 4.0, "magnetic_order": "antiferromagnetic"}, "run_times": {"this_property": ["HSE06 single point with band energies (24 atoms, 16 k-points, bands at 5 k-points, spin-polarised): 51 s on 16 vCPUs (AMD EPYC)."]}}